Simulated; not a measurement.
{"formula": "BiZn2SbO6", "space_group": "R3", "property": "surface energy and band edges", "of": {"face": "(0 0 0 1)", "terminations": ["half a plane of Bi, with 3 O at 1.88 Å beneath it as cut", "half a plane of Bi, with 3 O at 1.27 Å beneath it as cut"]}, "method": {"name": "r²SCAN on a slab", "program": "dft"}, "notes": ["The cut leaves half of one plane on each side, and a face that ends in a whole plane can have very different values.", "The cut breaks 12.2 Bi–O (2.23 to 2.57 Å) bonds per nm², for the two new faces together.", "The slab's two sides differ, so its energy and stress are their means, and any pair of numbers is in the order of the terminations.", "The slab is bare and stoichiometric. A learned potential (PET-OMat) chose its cut.", "The values leave out spin–orbit coupling.", "The remaining notes are on the crystal's structure and ground state.", "With spin–orbit coupling a gap in r²SCAN is usually too narrow, so it needn't be nearer the real one than the gap without."], "caution": "Some of these results are doubtful; see the notes after them.", "values": {"mean_surface_energy_J_per_m2": null, "ionisation_energy_eV": null, "electron_affinity_eV": null}, "structure": {"cell": {"a": 5.329, "c": 16.085}, "sites": [["Bi", "3a", 0, 0, 0], ["Zn", "3a", 0, 0, 0.2034], ["Zn", "3a", 0, 0, 0.79], ["Sb", "3a", 0, 0, 0.5177], ["O", "9b", 0.0012, 0.6907, 0.5876], ["O", "9b", 0.0294, 0.3424, 0.1171]], "relaxed_in": "r²SCAN", "starting_structure": "a calculated one from the Alexandria database", "slab": {"atoms": 80, "thickness_A": 21.4, "surface_cell": {"a": 5.33, "b": 9.23, "gamma": 90.0}}}, "ground_state": {"method": "r²SCAN", "program": "dft", "energy_above_hull_meV_per_atom": 60, "magnetic_order": "none"}, "notes_on_the_results": {"notes": ["As cut, the slab has an electric field inside, from a polar cut or from charge that passes between its sides, and it wasn't relaxed. Another termination of this face needn't have one. Such a field tilts a slab's levels, and makes its energy depend on its thickness. So its figures are unreliable, and none is given as a value.", "The remaining notes are on the crystal's structure and ground state.", "Without spin–orbit coupling, a wide gap in r²SCAN of an oxide of Bi is typically within about 10% of the measured edge of absorption."], "on_the_method": {"known_error": "None applies, since it gives no value."}}, "run_times": {"this_property": ["The learned potential PET-OMat, first guess at the structure, which DFT may not use (10 atoms): 11 s on 4 vCPUs (Intel Xeon).", "The learned potential PET-OMat, screening and relaxations of candidate slabs, 6 runs (at most 128 atoms): from 1.8 min (1 face) to 12 min (13 faces) on 16 vCPUs, summing to 25 min.", "r²SCAN single point, 23 runs: from 8 s (20 atoms, 72 k-points) to 5.4 min (120 atoms, 42 k-points, cell with vacuum) on 16 vCPUs, summing to 34 min.", "r²SCAN single point, 6 runs: from 13 s (10 atoms, 120 k-points) to 62 s (40 atoms, 4 k-points, cell with vacuum) on 4 vCPUs, summing to 3.0 min.", "r²SCAN relaxation in a fixed cell, 2 runs (6 k-points, cell with vacuum): 18 s (40 atoms, 7 steps) and 35 s (60 atoms, 9 steps) on 16 vCPUs (AMD EPYC).", "r²SCAN single point with band energies (60 atoms, 12 k-points, bands at 20 k-points, cell with vacuum): 53 s on 16 vCPUs (AMD EPYC).", "r²SCAN single point with band energies, 2 runs (10 atoms, bands at 1 k-point): 5 s (4×4×4 k-mesh) and 12 s (81 k-points) on 4 vCPUs.", "HSE06 single point with band energies (10 atoms, 81 k-points, bands at 4 k-points): 24 s on 16 vCPUs (AMD EPYC).", "HSE06 single point (40 atoms, 4 k-points, cell with vacuum): 41 s on 16 vCPUs (AMD EPYC).", "Together these used 17 vCPU-hours.", "These runs were for 7 cuts of its faces together."]}}